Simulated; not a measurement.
{"formula": "NaCeIn4S8", "space_group": "R3m", "property": "magnetic ground state among collinear orders", "method": {"name": "r²SCAN+rVV10", "program": "dft", "known_error": "On compounds of Ce, Yb and the actinides in our tests, it told rightly whether a magnet has a net moment or is an antiferromagnet in 29 of 41, and gave moments to 30 of 43 that have no magnetic order. Its competing phases and elements may have used any of our builds. Put on one zero, their energies agreed within 0.13 meV per atom in nine of ten, but about one magnetic run in fifty ended in another state."}, "notes": ["The moments are spins alone, and a site's is that within a sphere whose radius is about 0.4 of its atom's shortest bond.", "r²SCAN leaves the 4f electron of trivalent Ce at the Fermi level, which can make an insulator a metal. A partly filled 4f shell has several states in r²SCAN, and a calculation can end in one that is up to 0.1 eV per atom above the lowest.", "r²SCAN+rVV10 can give a metal moments that are too large, or that the real one lacks, and can choose the wrong order.", "The moment on Ce is the spin alone, without the orbital moment, which opposes the spin and is usually larger."], "caution": "Some of these results are doubtful; see the notes after them.", "values": {"magnetic_order": "antiferromagnetic", "kind_of_order_is_decided_in_this_method": false, "net_moment_μB_per_formula_unit": 0.0, "site_moments_μB": {"Ce": [0.87, -0.87]}, "list_of_orders": [{"order": "the ground state's order (spins opposed in none of the Ce–Ce pairs at 7.78 Å and all at 7.94 Å)", "energy_meV_per_magnetic_atom": -0.5}, {"order": "parallel spins", "energy_meV_per_magnetic_atom": 0}, {"order": "spins opposed in 2/3 of the Ce–Ce pairs at 7.78 Å and 2/3 at 7.94 Å", "energy_meV_per_magnetic_atom": 0.0}, {"order": "spins opposed in 2/3 of the Ce–Ce pairs at 7.78 Å and 1/3 at 7.94 Å", "energy_meV_per_magnetic_atom": 0.2}]}, "structure": {"cell": {"a": 7.78, "c": 19.636}, "sites": [["Na", "3a", 0, 0, 0], ["Ce", "3a", 0, 0, 0.3624], ["In", "3a", 0, 0, 0.7452], ["In", "9b", 0.1594, 0.8406, 0.2046], ["S", "3a", 0, 0, 0.1319], ["S", "3a", 0, 0, 0.6094], ["S", "9b", 0.1597, 0.8403, 0.4592], ["S", "9b", 0.1727, 0.8273, 0.9423]], "relaxed_in": "r²SCAN+rVV10", "starting_structure": "a calculated one from the Alexandria database"}, "ground_state": {"method": "r²SCAN+rVV10", "program": "dft", "energy_above_hull_meV_per_atom": 90}, "notes_on_the_results": {"notes": ["By their coarse meshes of k-points, the list's energies can be several meV off.", "The magnetic order is undecided, since the lowest states are too close to rank with confidence. One of them has a net moment of 0.9 μB per formula unit, and the values are for another. Spins are parallel out to 7.78 Å, and opposed in all of the Ce–Ce pairs at 7.94 Å and in all at 11.12 Å. The spins form alternating (001) layers, 6.5 Å apart. With its spins parallel, the net moment is 0.86 μB per formula unit, which counts the spin outside the spheres too. The spins lie 7.8 Å or more apart and hardly couple, so they would be paramagnetic at all but the lowest temperatures.", "This is the lowest state found from seven collinear starts. The list's distances and energies, per Ce, are from rougher runs with fewer k-points, on the structure relaxed from parallel spins. With the full k-points, and relaxed only where that promised a gain, this state lies 0.4 meV per Ce below parallel spins. Relaxing this order promised next to no gain, so its structure is the one to which the parallel start relaxed. The list leaves out the state without moments, which lies at +396.", "The ground state's Fermi level lies about 0.9 eV above a gap of about 0.9 eV, with 2 electrons between them for every 28 atoms."]}}